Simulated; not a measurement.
{"property": "core-level binding energies and their shifts (XPS)", "surface": "bare W(110)", "species": "What this step leaves on the surface.", "step": "Further dissociation, on bare W(110): first CoCp(CO)₂ dissociates at its bond to CO; and in this step the fragment gives CO to the face", "equation": "Co(C₅H₅)(CO)* → Co(C₅H₅)* + CO*", "notation": "A star marks what is bound to the surface. Cp is cyclopentadienyl and CO is carbonyl.", "molecules": ["CoCp(CO)₂, dicarbonyl(cyclopentadienyl)cobalt"], "structure_from": "r²SCAN+rVV10 in our DFT code relaxed it, after a search with a learned potential. In that functional the step's energy is +0.04 eV, where a negative one is downhill. That doesn't show that the step occurs, and the product may have lower forms.", "series": ["Core levels after a step on several surfaces: first CoCp(CO)₂ dissociates at its bond to CO; and in this step the fragment gives CO to the face, changing the surface", "Core levels after a step on bare W(110): CoCp(CO)₂ loses one CO after another, the first as it arrives from the gas, changing the number of ligands already lost"], "slab": "The slab was cut from the bulk crystal, with 4 atomic layers. The lowest 2 are held at the bulk's places. Here its cell has 64 W, Co, 7 C, 5 H and 2 O in all, on 1.13 nm², which makes 0.88 of the added species per nm².", "definition": "A binding energy is the energy that takes one electron out of that atom's core shell, with the other electrons relaxed and the nuclei held, as in the main line of an X-ray photoelectron spectrum (XPS). It counts from the Fermi level. For a shift from a gas, the clean face's work function is added. A shift is this line less the other, so that a positive one is a higher binding energy. Its initial-state part is the change in the depth of the shell's Kohn–Sham level without a hole, and its final-state part is the rest, which is negative where the hole is better screened. Satellites, multiplets and vibrations are left out.", "method": "Plane-wave PAW DFT in VASP 6.6.1, in r²SCAN, RPBE and PBEsol, all on that one structure, with a cutoff of 450 eV, real-space projectors, Gaussian smearing of 0.15 eV, a Γ-centred 3×3 mesh, and the Coulomb kernel cut off across the vacuum. The PAW files are W_sv_GW, Co, C, H and O. Each energy is the difference of two self-consistent total energies, with and without the hole (ΔSCF). The hole is spherical and has no spin, and the rest of the core is frozen. The runs have no spin. The electron goes to the Fermi level. Our own classical correction, for a charge and its mirror image with the calculated dipole, takes out the repulsion of the hole's periodic images. Charges are Bader's, from critic2, and count the hole's own. They're only a rough guide to a shift, since a hole makes its atom's basin swell, and the border between two atoms of one element moves easily. So a species' gain of Bader electrons overstates what the hole draws from the slab, most of all where its atom is bonded to the surface. A bond here is a distance within about 0.4 Å of the sum of two covalent radii.", "scale": "The calculation gives only differences, so each functional is made to match one measured line of each element, which no shift depends on: Co 2p3/2 at 778.06 eV from the Fermi level in CoTe₂ (as given by Shelke et al., 2025); O 1s at 539.9 eV in H2O gas (as given by Ozaki et al., 2016); C 1s at 290.84 eV in CH4 gas (as given by Wang and Chong, 2025); W 4f7/2 at 31.4 eV from the Fermi level in tungsten (as given by the X-Ray Data Booklet).", "known_errors": "Our lab check was on faces of metals, clean and with atoms or small molecules. r²SCAN missed 19 measured shifts of the substrate's own top atoms by 0.07 eV on average, or 20% of their mean size (RPBE by 0.06 eV and PBEsol by 0.06 eV), and by 0.1 at most, and had the right sign in 15 of the 15 of 0.2 eV or more. It missed 34 binding energies by 0.20 eV on average, or 0.05% (RPBE by 0.26 eV and PBEsol by 0.27 eV), and by 0.7 at most. In a change of those from one species or surface to another it missed by 0.29 eV, or 23% of the changes' mean size. That met our own marks. It had no case like this one, with such a species on this sort of substrate, so these values' errors may be larger. A transition metal's own line in a compound is less sure: r²SCAN missed 6 measured shifts of Ti, Cr, Fe and Co between gases by 0.45 eV on average, or 18% (HSE06 by 0.30 eV). The scale of Co is set in a metallic crystal, and carries over to other materials less well. On such scales r²SCAN's binding energies of gases were off from measurements by -0.1 to +0.1 eV for Sn, -1.2 to -0.3 eV for Ti, -1.1 to -0.3 eV for Cr, +0.3 to +0.4 eV for Fe and +0.2 to +0.9 eV for Co (at most 0.3%), and no other element was tested. A distance between such a line and another element's has that error too, and shifts between like compounds should be surer. On the molecules by which we chose the PAW files, r²SCAN's shifts differed on average from those of all-electron PySCF, whose whole core relaxes, by 0.04 eV for Co (5%; 2 molecules; 0.17 eV in the final-state part alone), 0.03 eV for O (2%; 8 molecules; 0.05 eV in the final-state part alone), 0.05 eV for C (1%; 10 molecules; 0.03 eV in the final-state part alone) and 0.07 eV for W (1%; 4 molecules; 0.03 eV in the final-state part alone). In tests on Al, Cu or Ru, a line moved by 0.02 eV on average and 0.07 at most with the holes twice as far apart, at the same coverage (6 holes, in PBEsol); by 0.01 eV on average and 0.02 at most with a finer k-mesh (6 holes, in PBEsol); by 0.04 eV on average and 0.14 at most with a cutoff of 600 eV and exact projectors (6 holes, in r²SCAN). At the top of a tall species the holes' distance moved one by 0.11 eV. No thicker slab of a metal was tested. No shift of a surface species from a free molecule was checked against measurements, and such a one also has the error of the face's vacuum level. The lines are for this coverage, and include the field of the species in the other cells. In three PBEsol tests outside metals, a quarter of the coverage moved a line by 0.14 to 0.37 eV, or 14 to 27% of the species' change to the vacuum level. A line also depends on its structure: bonds 0.02 Å shorter moved one molecule's Hf 4f by 0.22 eV.", "substrate": {"about": "Its own lines are of a hole in a supercell of 64 atoms of the bulk crystal, at the slab's calculated lattice. The scales' crystals have lattices of their own, so even a pure metal's line can differ a little from the one that sets its scale.", "binding_energy_eV": {"W 4f7/2": {"r²SCAN": 31.39, "RPBE": 31.39, "PBEsol": 31.39}}, "clean_face's_work_function_eV": {"r²SCAN": 4.92, "RPBE": 4.68, "PBEsol": 4.92}, "work_function_with_the_species_in_r²SCAN_eV": 4.59}, "lines": [{"line": "Co 2p3/2", "atom": "Co1", "which_is": "Co in C5H5Co, bonded to 5 C, and to 4 W of the surface", "atoms_like_it_with_itself": 1, "bond_lengths_ang": {"C": [2.07, 2.09, 2.09, 2.09, 2.1], "surface W": [2.36, 2.36, 2.74, 2.8]}, "height_over_the_clean_face's_outermost_heavy_atom_ang": 1.7, "binding_energy_eV": {"r²SCAN": 778.72, "RPBE": 778.76, "PBEsol": 778.78}, "shifts": [{"from": "free CoCp(CO)2's Co bonded to 7 C", "eV": {"r²SCAN": -2.84, "RPBE": -2.89, "PBEsol": -2.73}, "initial-state_part_in_r²SCAN_eV": 0.38, "final-state_part_in_r²SCAN_eV": -3.22}], "in_r²SCAN": {"bader_charge_without_and_with_the_hole_e": [-0.15, -0.15], "species'_gain_of_bader_electrons_with_the_hole": 0.96, "correction_for_the_hole's_images_already_included_eV": 0.0}}, {"line": "O 1s", "atom": "O2", "which_is": "O in CO, bonded to C, and to W of the surface", "atoms_like_it_with_itself": 2, "bond_lengths_ang": {"C": [1.26], "surface W": [2.22]}, "height_over_the_clean_face's_outermost_heavy_atom_ang": 2.2, "binding_energy_eV": {"r²SCAN": 531.02, "RPBE": 531.04, "PBEsol": 531.19}, "shifts": [{"from": "free CoCp(CO)2's O bonded to C", "eV": {"r²SCAN": -3.09, "RPBE": -3.14, "PBEsol": -2.98}, "initial-state_part_in_r²SCAN_eV": 0.2, "final-state_part_in_r²SCAN_eV": -3.29}], "in_r²SCAN": {"bader_charge_without_and_with_the_hole_e": [-1.18, -0.78], "species'_gain_of_bader_electrons_with_the_hole": 0.91, "range_of_the_like_atoms'_initial-state_shifts_from_this_one_eV": [0.0, 0.21], "correction_for_the_hole's_images_already_included_eV": 0.0}}, {"line": "C 1s", "atom": "C3", "which_is": "C in CO, bonded to O, and to 4 W of the surface", "atoms_like_it_with_itself": 1, "bond_lengths_ang": {"O": [1.26], "surface W": [1.98, 2.21, 2.68, 2.69]}, "height_over_the_clean_face's_outermost_heavy_atom_ang": 1.5, "binding_energy_eV": {"r²SCAN": 284.72, "RPBE": 284.72, "PBEsol": 284.94}, "shifts": [{"from": "free CoCp(CO)2's C bonded to O and Co", "eV": {"r²SCAN": -3.19, "RPBE": -3.14, "PBEsol": -3.01}, "initial-state_part_in_r²SCAN_eV": 0.3, "final-state_part_in_r²SCAN_eV": -3.49}], "in_r²SCAN": {"bader_charge_without_and_with_the_hole_e": [0.05, -0.55], "species'_gain_of_bader_electrons_with_the_hole": 1.09, "correction_for_the_hole's_images_already_included_eV": 0.0}}, {"line": "C 1s", "atom": "C4", "which_is": "C in CO, bonded to O, and to 2 W of the surface", "atoms_like_it_with_itself": 1, "bond_lengths_ang": {"O": [1.21], "surface W": [1.98, 2.26]}, "height_over_the_clean_face's_outermost_heavy_atom_ang": 1.6, "binding_energy_eV": {"r²SCAN": 284.99, "RPBE": 284.93, "PBEsol": 285.14}, "shifts": [{"from": "free CoCp(CO)2's C bonded to O and Co", "eV": {"r²SCAN": -2.92, "RPBE": -2.93, "PBEsol": -2.81}, "initial-state_part_in_r²SCAN_eV": 0.45, "final-state_part_in_r²SCAN_eV": -3.37}], "in_r²SCAN": {"bader_charge_without_and_with_the_hole_e": [0.33, -0.32], "species'_gain_of_bader_electrons_with_the_hole": 1.11, "correction_for_the_hole's_images_already_included_eV": 0.0}}, {"line": "C 1s", "atom": "C5", "which_is": "C in C5H5Co, bonded to H, 2 C and Co", "atoms_like_it_with_itself": 5, "bond_lengths_ang": {"H": [1.08], "C": [1.42, 1.43], "Co": [2.1]}, "height_over_the_clean_face's_outermost_heavy_atom_ang": 3.5, "binding_energy_eV": {"r²SCAN": 284.2, "RPBE": 284.22, "PBEsol": 284.29}, "shifts": [{"from": "free CoCp(CO)2's C bonded to H, 2 C and Co", "eV": {"r²SCAN": -1.79, "RPBE": -1.9, "PBEsol": -1.81}, "initial-state_part_in_r²SCAN_eV": 0.4, "final-state_part_in_r²SCAN_eV": -2.19}], "in_r²SCAN": {"bader_charge_without_and_with_the_hole_e": [-0.17, -1.24], "species'_gain_of_bader_electrons_with_the_hole": 0.77, "range_of_the_like_atoms'_initial-state_shifts_from_this_one_eV": [-0.04, 0.06], "correction_for_the_hole's_images_already_included_eV": -0.03}}, {"line": "W 4f7/2", "atom": "W6", "which_is": "surface W bonded to 10 W, and to C and Co of the species", "atoms_like_it_with_itself": 1, "bond_lengths_ang": {"W": "2.69 to 3.19", "species C": [2.68], "species Co": [2.74]}, "height_over_the_clean_face's_outermost_heavy_atom_ang": 0.0, "binding_energy_eV": {"r²SCAN": 31.29, "RPBE": 31.29, "PBEsol": 31.31}, "shifts": [{"from": "the substrate's own line", "eV": {"r²SCAN": -0.1, "RPBE": -0.1, "PBEsol": -0.08}, "initial-state_part_in_r²SCAN_eV": 0.11, "final-state_part_in_r²SCAN_eV": -0.21}], "in_r²SCAN": {"bader_charge_without_and_with_the_hole_e": [0.26, -0.32], "correction_for_the_hole's_images_already_included_eV": 0.0}}, {"line": "W 4f7/2", "atom": "W7", "which_is": "surface W bonded to 10 W, and to C and O of the species", "atoms_like_it_with_itself": 2, "bond_lengths_ang": {"W": "2.69 to 3.19", "species C": [2.26], "species O": [2.43]}, "height_over_the_clean_face's_outermost_heavy_atom_ang": 0.0, "binding_energy_eV": {"r²SCAN": 31.26, "RPBE": 31.27, "PBEsol": 31.28}, "shifts": [{"from": "the substrate's own line", "eV": {"r²SCAN": -0.13, "RPBE": -0.12, "PBEsol": -0.11}, "initial-state_part_in_r²SCAN_eV": 0.02, "final-state_part_in_r²SCAN_eV": -0.15}], "in_r²SCAN": {"bader_charge_without_and_with_the_hole_e": [0.25, -0.32], "range_of_the_like_atoms'_initial-state_shifts_from_this_one_eV": [0.0, 0.08], "correction_for_the_hole's_images_already_included_eV": 0.0}}, {"line": "W 4f7/2", "atom": "W8", "which_is": "surface W bonded to 10 W, and to C of the species", "atoms_like_it_with_itself": 3, "bond_lengths_ang": {"W": "2.73 to 3.18", "species C": [1.98]}, "height_over_the_clean_face's_outermost_heavy_atom_ang": 0.1, "binding_energy_eV": {"r²SCAN": 31.2, "RPBE": 31.2, "PBEsol": 31.2}, "shifts": [{"from": "the substrate's own line", "eV": {"r²SCAN": -0.19, "RPBE": -0.19, "PBEsol": -0.19}, "initial-state_part_in_r²SCAN_eV": -0.16, "final-state_part_in_r²SCAN_eV": -0.03}], "in_r²SCAN": {"bader_charge_without_and_with_the_hole_e": [0.31, -0.28], "range_of_the_like_atoms'_initial-state_shifts_from_this_one_eV": [-0.06, 0.15], "correction_for_the_hole's_images_already_included_eV": 0.0}}, {"line": "W 4f7/2", "atom": "W9", "which_is": "surface W bonded to 10 W, and to Co of the species", "atoms_like_it_with_itself": 3, "bond_lengths_ang": {"W": "2.71 to 3.19", "species Co": [2.8]}, "height_over_the_clean_face's_outermost_heavy_atom_ang": 0.0, "binding_energy_eV": {"r²SCAN": 31.18, "RPBE": 31.19, "PBEsol": 31.2}, "shifts": [{"from": "the substrate's own line", "eV": {"r²SCAN": -0.21, "RPBE": -0.21, "PBEsol": -0.19}, "initial-state_part_in_r²SCAN_eV": -0.04, "final-state_part_in_r²SCAN_eV": -0.17}], "in_r²SCAN": {"bader_charge_without_and_with_the_hole_e": [0.1, -0.5], "range_of_the_like_atoms'_initial-state_shifts_from_this_one_eV": [-0.07, 0.0], "correction_for_the_hole's_images_already_included_eV": 0.0}}], "agreement_of_the_functionals": {"shifts_whose_sign_they_agree_on": 8, "shifts_whose_sign_they_disagree_on": 0, "other_shifts_within_0.1_eV_of_zero_in_one_or_more": 1, "their_mean_span": "0.09 eV, or 6% of the shifts' mean size"}, "clean_face's_top_atoms'_binding_energies_in_r²SCAN_eV": ["W bonded to 10 W, 0.0 Å deep: 31.16", "W bonded to 14 W, 2.2 Å deep: 31.40"], "structure": {"about": "In Å, with z along the outward normal. The atoms with lines are numbered, and the rest of the species and the slab's nearest atoms follow.", "cell_ang": [[10.951, 0.0, 0.0], [-3.65, 10.325, 0.0], [0.0, 0.0, 21.0]], "atoms": ["Co1 0.00 0.00 0.00", "O2 -4.13 1.83 0.45", "C3 -3.54 2.67 -0.27", "C4 -3.26 -2.81 -0.11", "C5 1.01 0.59 1.74", "W6 -1.75 1.26 -1.70", "W7 -3.69 -1.28 -1.71", "W8 -2.72 3.82 -1.66", "W9 1.81 -1.30 -1.70", "C -0.29 1.16 1.72", "C -1.24 0.10 1.67", "C -0.53 -1.13 1.68", "C 0.86 -0.83 1.69", "H -0.52 2.22 1.72", "H -2.32 0.21 1.64", "H -0.97 -2.12 1.66", "H 1.66 -1.55 1.68", "H 1.95 1.12 1.77", "O -3.59 -1.91 0.63", "W -2.71 -3.91 -1.66", "W -4.55 1.27 -1.65", "W -0.91 -1.33 -1.72", "W 0.96 1.32 -1.70", "W -0.89 2.58 -3.88", "W -4.54 -2.61 -3.89", "W -5.46 3.87 -1.72", "W -2.73 0.00 -3.89", "W 0.91 -2.59 -3.90", "W 4.52 -1.30 -1.76", "W 2.74 0.00 -3.90", "W -3.63 2.56 -3.91", "W 2.72 -3.87 -1.76", "W 0.04 3.88 -1.75", "W -3.63 6.42 -1.75", "W -1.80 5.17 -3.94", "W -5.49 -3.89 -1.75", "W 0.01 -0.01 -3.89", "W -5.46 -0.03 -3.92", "W 3.66 -2.58 -3.91", "W -4.55 5.15 -3.89", "W -1.83 -2.60 -3.92", "W 3.67 1.29 -1.75"]}, "run_times": ["the ground state of a slab in VASP, in PBEsol and then RPBE and then r²SCAN (79 atoms): 5,476 s on 16 vCPUs (Intel Xeon).", "a core hole of a slab in VASP, in PBEsol and then RPBE and then r²SCAN, 9 runs (79 atoms): 3,522 to 10,823 s each on 16 vCPUs (AMD EPYC, Intel Xeon)."]}